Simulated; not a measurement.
{"reaction": "[AgBr]2 → 2 AgBr", "what": "Splitting the dimer of silver monobromide, in the gas", "about": "Each species is calculated as one uncharged molecule in vacuum, in its lowest form found, whatever its form in a real solid, liquid or vapour. Molecules are chosen to fill series, and some have never been made.", "series": ["Splitting the dimer of MBr, in the gas", "Splitting the dimer of AgZ, in the gas"], "method": {"program": "The DFT code, in Gaussian basis sets, with all electrons and scalar relativity (X2C).", "structures": "Shapes, conformers and spins were searched with the learned potential OrbMol-v2. The lowest few of each spin were then relaxed in PBE0-D3(BJ), which also gave the harmonic vibrations. That used x2c-TZVPPall on C and H, and the energies' basis on other atoms.", "energies": "Single points on those structures, each with a search for lower electronic states, in x2c-TZVPPall (quadruple zeta from K on) with added diffuse functions, and with no counterpoise correction. Open shells are unrestricted, and so is a singlet where that lowers it. Each species has the spin that is lowest in ωB97M-V, which is the main method. ωB97M(2) is a double hybrid. Its second-order term can fail badly for a partly filled d shell, above all in the first row.", "CCSD(T)": "On restricted Hartree–Fock orbitals, in x2c-TZVPPall, plus MP2's change on going to x2c-QZVPPall with added diffuse functions. Hf to Hg instead have cc-pwCVTZ-PP and cc-pwCVQZ-PP, with core potentials. The valence is correlated, with any shells just under it, and the rest is frozen. It isn't extrapolated to a complete basis.", "thermal_terms": "An ideal gas at 1 bar, of rigid rotors with PBE0-D3(BJ)'s unscaled harmonic vibrations. The entropy of modes under about 100 cm⁻¹ is damped by Grimme's formula. Only one conformer counts, so entropies and free energies of floppy molecules are rough. All the methods share these terms, and the spin–orbit shift.", "charges_and_bond_orders": "Intrinsic charges and spin populations come from the DFT code's own form of intrinsic atomic orbitals, and bond orders are Wiberg–Mayer indices in similar orbitals.", "spin_orbit_coupling": "Its shift is that of self-consistent two-component PBE0, in a triple-zeta basis with spin–orbit core potentials on heavy atoms. A light degenerate radical has its first-order lowering instead, and a free F, Cl or Br atom has its hydride's shift plus that lowering (an atom's from the DFT code's built-in PBE atom)."}, "check_against_measurements": "This reaction counts as unchecked, as the check had too few cases like it. On 20 measured enthalpies of splitting dimers (halides of Li, Na, K, Al, Ga, In, Sn and Fe, and Al2Me6), ωB97M-V is off by a mean of 5 kJ/mol (3.1%), and passes the marks that were set beforehand.", "check_of_the_search": "Of 139 random reactions that were searched again, with 2.5 times the effort and other random starts, 0 of 263 species and 2 of 32 saddles came out over 4 kJ/mol lower. The largest fall in a barrier was 41 kJ/mol (13%). The reaction enthalpies moved by a mean of 0.1 kJ/mol (0.04%). That leaves out 1 whose repeat hadn't ended.", "products_less_reactants": {"enthalpy_at_298_K_kJ_per_mol": {"ωB97M-V": 184.2, "PBE0-D3(BJ)": 180.4, "r²SCAN-D4": 190.2, "ωB97M(2)": 191.8, "CCSD(T)": 185.7}, "agreement": "The 5 values agree on its sign. They span 11 kJ/mol, or 6% of ωB97M-V's.", "its_parts_kJ_per_mol": {"ωB97M-V electronic energy": 186.1, "spin–orbit shift": 0.6, "PBE0-D3(BJ) zero-point energy": -1.6, "heating to 298 K": -0.8}, "PBE0-D3(BJ)_entropy_at_298_K_J_per_mol_K": 140, "ωB97M-V_Gibbs_energy_at_1_bar_kJ_per_mol": {"298 K": 142, "500 K": 112, "700 K": 82}, "D3(BJ)_dispersion's_part_of_PBE0's_value_kJ_per_mol": 11.8}, "ceilings_on_the_rate": {"method": "A rough ceiling, as no path was searched: the equilibrium constant, times the rate at which the two products would rejoin if every collision of hard spheres 5 Å across did so, and at most kT/h. A barrier to rejoining, a change of spin or the need to line up makes the real rate lower, perhaps by powers of ten. It's the forward rate alone, in the high-pressure limit, so a small molecule at a reactor's pressure can be far slower, and a surface far faster. The rates aren't checked against measurements, and an error of 10 kJ/mol changes one 8-fold at 300 °C. The methods share their entropies, whose error can be tenfold too, and isn't in the spread.", "200 °C": {"log10_of_the_rate_per_s": {"ωB97M-V": -3.5, "PBE0-D3(BJ)": -3.1, "r²SCAN-D4": -4.2, "ωB97M(2)": -4.4, "CCSD(T)": -3.7}, "spread_across_methods_in_powers_of_ten": 1.3, "in_ωB97M-V": {"set_by": "the products' parting", "ΔH_kJ_per_mol": 183, "log10_of_the_prefactor_of_exp(−ΔH/RT)_per_s": 16.7}}, "300 °C": {"log10_of_the_rate_per_s": {"ωB97M-V": 0.0, "PBE0-D3(BJ)": 0.4, "r²SCAN-D4": -0.5, "ωB97M(2)": -0.7, "CCSD(T)": -0.1}, "spread_across_methods_in_powers_of_ten": 1.0, "in_ωB97M-V": {"set_by": "the products' parting", "ΔH_kJ_per_mol": 182, "log10_of_the_prefactor_of_exp(−ΔH/RT)_per_s": 16.6}}, "400 °C": {"log10_of_the_rate_per_s": {"ωB97M-V": 2.5, "PBE0-D3(BJ)": 2.8, "r²SCAN-D4": 2.1, "ωB97M(2)": 2.0, "CCSD(T)": 2.4}, "spread_across_methods_in_powers_of_ten": 0.9, "in_ωB97M-V": {"set_by": "the products' parting", "ΔH_kJ_per_mol": 181, "log10_of_the_prefactor_of_exp(−ΔH/RT)_per_s": 16.6}}}, "species": [{"species": "[AgBr]2", "name": "silver monobromide dimer", "formula": "Ag2Br2", "spin": "singlet", "spins_tried": ["singlet", "quintet"], "starts_relaxed": {"by the learned potential": 54, "by DFT, until clearly higher": 3}, "in_PBE0-D3(BJ)": {"bonds_to_the_centre": [{"ligand": "Br", "count": 2, "binds": "bridging", "distances_Å": {"Ag–Br": [2.596, 2.598]}, "sum_of_those_bonds'_orders": 0.71, "ligand's_intrinsic_charge_e": -0.59}], "angles_degrees": {"Br–Ag–Br": [115]}, "distance_between_the_centres_Å": 2.785, "bond_order_between_the_centres": 0.04, "centre's_charge_e": {"intrinsic": 0.59, "Bader": 0.5}, "dipole_moment_D": 0.0, "highest_filled_level_eV": -7.3, "orbital_gap_eV": 4.86, "zero_point_energy_kJ_per_mol": 4.5, "entropy_at_298_K_J_per_mol_K": 374, "strongest_harmonic_infrared_bands_[cm⁻¹,km/mol]": [[107, 17], [192, 28]], "atoms_Å": "Ag 0.000 0.000 0.000; Br 2.493 0.593 0.419; Ag 0.918 2.628 0.063; Br -1.575 2.034 -0.356"}}, {"species": "AgBr", "name": "silver monobromide", "formula": "AgBr", "spin": "singlet", "spins_tried": ["singlet", "triplet"], "starts_relaxed": {"by the learned potential": 14, "by DFT, until clearly higher": 2}, "in_PBE0-D3(BJ)": {"bonds_to_the_centre": [{"ligand": "Br", "count": 1, "distances_Å": {"Ag–Br": 2.406}, "bond_order": 0.73, "relaxed_force_constant_N_per_m": 158, "ligand's_intrinsic_charge_e": -0.57}], "centre's_charge_e": {"intrinsic": 0.57, "Bader": 0.49}, "dipole_moment_D": 5.42, "highest_filled_level_eV": -7.22, "orbital_gap_eV": 4.1, "zero_point_energy_kJ_per_mol": 1.4, "entropy_at_298_K_J_per_mol_K": 257, "strongest_harmonic_infrared_bands_[cm⁻¹,km/mol]": [[242, 9]], "atoms_Å": "Ag 0.000 0.000 0.000; Br 0.067 0.893 2.233"}}], "notes_on_the_results": {"remarks": ["The dimer is bridged by 2 Br."]}, "run_times": ["search over shapes, conformers and spins, with the learned potential OrbMol-v2, 2 runs (2 to 4 atoms): 15 to 40 s each on 4 vCPUs (AMD EPYC).", "PBE0-D3(BJ) relaxations and vibrations, in the DFT code (4 atoms): 321 s on 16 vCPUs (AMD EPYC).", "single points in four functionals, with PBE0's charges and bond orders, in the DFT code, 2 runs (2 to 4 atoms): 100 to 192 s each on 4 vCPUs (AMD EPYC).", "PBE0-D3(BJ) relaxations and vibrations, in the DFT code (2 atoms): 102 s on 4 vCPUs (AMD EPYC).", "PBE0 single points without and with spin–orbit coupling, in the DFT code, 2 runs (2 to 4 atoms): 7 to 16 s each on 4 vCPUs (AMD EPYC).", "CCSD(T) in a triple-zeta basis, and MP2 in a quadruple-zeta one, in the DFT code (4 atoms): 72 s on 16 vCPUs (AMD EPYC).", "CCSD(T) in a triple-zeta basis, and MP2 in a quadruple-zeta one, in the DFT code (2 atoms): 9 s on 4 vCPUs (AMD EPYC)."]}